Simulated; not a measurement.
{"formula": "C13H13NO3", "space_group": "P2_1", "property": "refractive index and optical absorption", "method": {"name": "r²SCAN+rVV10 by independent particles, moved to HSE06's gap, without excitons, local fields, phonons or spin–orbit coupling", "program": "dft", "known_error": "In our tests on three crystals of molecules or rare-gas atoms the refractive index was 6 to 9% too high, partly because their relaxed cells are denser than the measured ones."}, "notes": ["Local fields, which are strong in a molecule or a molecular ion, would lower the index most along its bonds, and can halve the birefringence, though they hardly changed a carbonate's.", "The onsets rest on HSE06's gap, which is too narrow in such crystals, and leave out excitons, which lower a real edge and so take back much of that error, or reverse it. In our two tests, that gap lay 0.3 and 0.4 eV above the measured edge of absorption.", "Coordinates of k are in the reciprocal axes of the conventional cell.", "The remaining notes are on the crystal's structure and ground state.", "In a crystal of molecules, the gap in r²SCAN+rVV10 was typically 35 to 45% narrower than by G₀W₀ in our tests."], "structure": {"cell": {"a": 8.068, "b": 6.274, "c": 10.548, "beta": 92.81}, "sites": [["C", "2a", 0.0209, 0.0055, 0.1557], ["C", "2a", 0.0522, 0.1573, 0.811], ["C", "2a", 0.0847, 0.8102, 0.1732], ["C", "2a", 0.0896, 0.2913, 0.4946], ["C", "2a", 0.1622, 0.5, 0.8316], ["C", "2a", 0.2785, 0.5234, 0.9495], ["C", "2a", 0.2976, 0.5216, 0.4205], ["C", "2a", 0.339, 0.3785, 0.3259], ["C", "2a", 0.3558, 0.2091, 0.8542], ["C", "2a", 0.3741, 0.7219, 0.4286], ["C", "2a", 0.4532, 0.4395, 0.2381], ["C", "2a", 0.4744, 0.1405, 0.7572], ["C", "2a", 0.4861, 0.7804, 0.34], ["H", "2a", -0.0042, 0.3021, 0.5647], ["H", "2a", 0.0299, 0.283, 0.3995], ["H", "2a", 0.0855, 0.1535, 0.1407], ["H", "2a", 0.166, 0.1498, 0.5138], ["H", "2a", 0.2134, 0.7629, 0.1723], ["H", "2a", 0.1994, 0.608, 0.7564], ["H", "2a", 0.2197, 0.459, 0.033], ["H", "2a", 0.2834, 0.2217, 0.3201], ["H", "2a", 0.3219, 0.6851, 0.9684], ["H", "2a", 0.3372, 0.0795, 0.9223], ["H", "2a", 0.3433, 0.8288, 0.5048], ["H", "2a", 0.4566, 0.4366, 0.6546], ["H", "2a", 0.4842, 0.3288, 0.1637], ["O", "2a", 0.0485, 0.962, 0.8103], ["O", "2a", 0.1862, 0.4808, 0.5091], ["O", "2a", 0.4186, 0.3968, 0.9181], ["N", "2a", 0.1937, 0.2777, 0.8011]], "relaxed_in": "r²SCAN+rVV10", "starting_structure": "a measured one from the Crystallography Open Database"}, "values": {"refractive_index_at_long_wavelengths": 1.73, "electronic_permittivity": 2.98, "refractive_index_at_589_nm": 1.76, "refractive_index_at_589_nm_by_polarisation": {"at 39° from c": 1.6, "at 37° from a": 1.82, "along b": 1.86}, "birefringence_at_long_wavelengths": 0.231, "birefringence_at_589_nm": 0.257, "abbe_number": 27, "onset_of_direct_absorption_at_1_per_μm_eV": 4.44, "onset_above_band_gap_eV": 0.26, "onset_of_direct_absorption_at_10_per_μm_eV": 5.16, "direct_absorption_at_589_nm_per_μm": 0, "efficiency_of_an_ideal_solar_cell_0.5_μm_thick_by_direct_absorption_percent": 0.0}, "ground_state": {"method": "r²SCAN+rVV10", "program": "dft", "energy_above_hull_meV_per_atom": 236, "magnetic_order": "none"}, "notes_on_the_results": {"notes": ["Every transition is moved up by 0.90 eV, which makes the least direct gap 4.19 eV, as in HSE06. That is also its band gap, to within 0.02 eV.", "The transition across r²SCAN+rVV10's least direct gap, at the zone-boundary point k = (0.5, 0, −0.5), is weak: its Kane energy 2|p|²/m is 0.01 eV, as a mean over polarisations. The first transition at that point whose mean Kane energy is 1 eV or more lies 1.38 eV higher.", "Some polarisation reaches 1 per μm at 4.30 eV, and at 4.61 eV all of them do, a spread of 0.30 eV. The first polarisation lies along a and the last nearly perpendicular to the ab plane, 82° apart.", "Up to 11 eV, the mean ε₂, smoothed by 0.1 eV, has peaks of 0.22 at 4.6 eV, 5.9 at 5.6 eV, 3.2 at 6.2 eV and 1.3 at 8.2 eV.", "The remaining notes are on the crystal's structure and ground state.", "Its volume ends 7% smaller than in the measured structure from which it began. The calculation leaves out thermal and zero-point expansion."]}, "run_times": {"this_property": ["HSE06 single point with band energies (60 atoms, 12 k-points, bands at 6 k-points): 17 s on 16 vCPUs (AMD EPYC).", "r²SCAN+rVV10 single point with independent-particle optics (60 atoms, 36 k-points, 18-point k-mesh for the optics, 224 bands, k·p interpolation between the k-points): 62 s on 16 vCPUs (Intel Xeon).", "r²SCAN+rVV10 single point with independent-particle optics (60 atoms, 36 k-points, 1 k-point for the optics, 82 empty bands): 38 s on 16 vCPUs (Intel Xeon).", "Together these used 31 vCPU-minutes."]}}